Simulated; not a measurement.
{"formula": "Mg4RhPtSi2", "space_group": "P-6m2", "property": "electron–phonon coupling and superconductivity", "method": {"name": "Harmonic phonons and their coupling to the electrons by linear response in r²SCAN, without spin–orbit coupling, and then the isotropic Eliashberg equations, with an assumed μ* of 0.13, the conventional value (arXiv:cond-mat/9604124), which we take at the phonons' root mean square energy", "program": "dft", "known_error": "In our tests on 39 superconductors it gave 0.3 to 5.5 times the measured transition temperature, and typically 1.3 times, on 20 its λ was typically 1.5 times the value inferred from experiment, and a few metals that hardly superconduct, or don't, got transitions of up to 12 K."}, "notes": ["The mesh of phonons stands for a supercell 13 Å wide. The electrons' smearing of 0.4 eV, with which the phonons were calculated, can hide a weak charge-density wave. For the sums over the Fermi surface, the phonons and their coupling were interpolated onto a much denser mesh.", "With an eighth of the points on the mesh for the Fermi surface, λ comes out within 1%. The full mesh's density of states is within 3% of the converged one. The phonons' own mesh wasn't refined. At q = (0.5, 0, 0) and q = (0.5, 0, 0.5) in the reciprocal axes of the cell that is given, where a distortion would double the primitive cell, the phonons are merely interpolated, so an instability there could be missed.", "Spin–orbit coupling is left out, which may matter with Pt.", "A transition temperature of zero means that none was found down to 0.1 K."], "values": {"electron_phonon_coupling_lambda": 0.17, "lambda_by_the_element_that_moves": {"Mg": 0.07, "Rh": 0.03, "Pt": 0.04, "Si": 0.04}, "three_lowest_branches_share_of_lambda_percent": 24, "most_strongly_coupled_share_of_the_zone_that_gives_half_of_lambda_percent": 39, "superconducting_temperature_K": 0.0, "superconducting_temperature_at_other_mu_star_K": {"0.10": 0, "0.16": 0}, "superconducting_temperature_anisotropic_K": 0.0, "sommerfeld_coefficient_with_phonon_enhancement_mJ_per_K2_per_mol_of_formula_units": 3.6, "states_of_both_spins_at_fermi_level_per_eV_per_atom": 0.16, "plasma_energy_eV": 4.8, "root_mean_square_fermi_speed_1e6_m_per_s": 0.96, "coupling_weighted_logarithmic_mean_phonon_energy_meV": 22, "coupling_weighted_root_mean_square_phonon_energy_meV": 28, "lambda_times_mean_square_phonon_energy_meV2": 140, "phonon_energy_below_which_half_of_lambda_lies_meV": 21, "highest_phonon_energy_meV": 51}, "structure": {"cell": {"a": 4.221, "c": 8.682}, "sites": [["Mg", "2g", 0, 0, 0.3323], ["Mg", "2h", "1/3", "2/3", 0.161], ["Rh", "1a", 0, 0, 0], ["Pt", "1d", "1/3", "2/3", 0.5], ["Si", "1e", "2/3", "1/3", 0], ["Si", "1f", "2/3", "1/3", 0.5]], "relaxed_in": "r²SCAN", "starting_structure": "a calculated one from the Open Quantum Materials Database"}, "ground_state": {"method": "r²SCAN", "program": "dft", "energy_above_hull_meV_per_atom": 0, "magnetic_order": "none"}, "run_times": {"this_property": ["r²SCAN single point, 2 runs (8 atoms): 6 s (108 k-points) and 20 s (864 k-points) on 4 vCPUs (Intel Xeon).", "r²SCAN relaxation (8 atoms, 405 k-points, 5 steps): 40 s on 4 vCPUs (Intel Xeon).", "r²SCAN relaxation (8 atoms, 864 k-points, 5 steps): 15 s on 16 vCPUs (Intel Xeon).", "r²SCAN DFPT electron–phonon coupling with its ground state, Boltzmann resistivity and Eliashberg equations (8 atoms, 486 k-points, 18-point q-mesh, 9,216-point fine k- and q-mesh): 12 min on 60 vCPUs (Intel Xeon).", "Together these used 12 vCPU-hours."]}}